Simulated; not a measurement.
{"formula": "ReB2", "space_group": "P6_3/mmc", "property": "Seebeck coefficient against doping and temperature", "of": {"carriers": "electrons"}, "method": {"name": "Boltzmann equation at a constant relaxation time, on HSE06's bands with spin–orbit coupling, as our own script fitted them to its levels and r²SCAN's", "program": "The DFT code and BoltzTraP2 26.3.1", "known_error": "In our tests on five undoped semimetals at 300 K, it had the wrong sign in two, and missed the measured coefficients by 8 to 79 μV/K, while it gave another, Fe₂VAl, a false gap of about 1 eV. In later tests with the DFT code on ScAs and WSi₂, whose bands overlap by over 1 eV, it had the right signs, and missed their small coefficients by up to 7 μV/K. Our only test on a doped crystal whose bands overlap by over 0.1 eV in r²SCAN was Cu₃SbSe₄, which is really a semiconductor, and there it missed measured coefficients by up to 370 μV/K."}, "notes": ["Each mass is that of one parabolic band with as many electrons and the same conductivity or Seebeck coefficient. Those are of the electrons alone, and count the undoped crystal's own among them. The Seebeck mass is null where no such band was found.", "The values without an axis are for grains of all orientations side by side.", "While one sign of carrier conducts, the coefficient depends on how the relaxation time changes with energy, and not on its length. The second set of values has scattering in proportion to the density of states, which in doped crystals missed measurements by more, nearly always falling short, and sometimes had the wrong sign. Among undoped semimetals it had the measured sign in CoSi, NbP, NbAs, TaAs and ScAs, but on r²SCAN's bands not in Fe₂VAl.", "Doping only moves the Fermi level in the static crystal's bands, which is crude at 10²¹ per cm³. Phonon drag and polarons are left out, and whether the crystal can be so doped or so heated isn't calculated."], "caution": "Some of these results are doubtful; see the notes after them.", "structure": {"cell": {"a": 2.903, "c": 7.461}, "sites": [["Re", "2c", "1/3", "2/3", 0.25], ["B", "4f", "1/3", "2/3", 0.5481]], "relaxed_in": "r²SCAN", "starting_structure": "a measured one from the Crystallography Open Database"}, "values": {"seebeck_coefficient_microvolt_per_K": null}, "ground_state": {"method": "r²SCAN", "program": "dft", "energy_above_hull_meV_per_atom": 0, "magnetic_order": "none"}, "notes_on_the_results": {"notes": ["The interpolation puts a band edge 109 meV beyond every calculated level, which is more than our check allows. So the figures are only a guide, and aren't counted as this crystal's values.", "The bands are r²SCAN's, corrected by a fit to HSE06's own levels at 64 k-points. Near the edges the fit misses a point that is left out of it by about 6 meV, on average.", "The bands have an overlap of 3.51 eV, against an overlap of 2.96 eV in r²SCAN with spin–orbit coupling. A narrow gap or an overlap can change much with the method, and these results with it.", "Within 0.3 eV of their bottom, the conduction bands have minima at a point near k = (0.07, 0.07, 0.5) (6 valleys). Here k is in the reciprocal axes of the conventional cell. Valleys with a barrier of under 15 meV between them count as one.", "BoltzTraP2 interpolated the bands from 708 k-points that symmetry leaves distinct, and misses further points in and around the overlap by about 11 meV.", "If the real crystal has a gap, even HSE06 may leave it too narrow or closed, since the structure was relaxed without one, which can move the bonds that set it.", "The undoped crystal's own electrons and holes change the coefficient by 10 μV/K or more up to 10²⁰ per cm³ at 300 K, up to 10²¹ at 600 K and up to 10²¹ at 900 K, and the second set's often at heavier doping and lower temperature too. Those values, of which some even have their sign reversed, hang on the overlap, and on giving electrons and holes the same relaxation time.", "The undoped values hang on the overlap, and the coefficient above all on the assumption that electrons and holes have the same relaxation time. At 300, 600 and 900 K the two sets disagree even in its sign, so the bands alone don't settle it.", "No doping that was calculated gives the coefficient the carriers' own sign, so they have no power factor."]}, "run_times": {"this_property": ["r²SCAN+SOC single point with band energies, 6 runs (6 atoms, 1,176 k-points): from 6 s (bands at 63 k-points) to 12 s (bands at 152 k-points) on 16 vCPUs (AMD EPYC), summing to 52 s.", "r²SCAN+SOC single point with band energies (6 atoms, 1,176 k-points, bands at 9 k-points): 12 s on 4 vCPUs (AMD EPYC).", "Gaussian-process model of a hybrid's correction to the bands, 3 runs: 1 to 2 s each on 4 vCPUs (AMD EPYC), summing to 5 s.", "HSE06+SOC single point with band energies, 2 runs (6 atoms, 147 k-points, light settings): 27 s (bands at 28 k-points) and 30 s (bands at 20 k-points) on 16 vCPUs (AMD EPYC).", "BoltzTraP2, band interpolation and Boltzmann transport (6 atoms, 6 bands, 708 irreducible k-points): 66 s on 4 vCPUs (AMD EPYC).", "BoltzTraP2, band interpolation and search for valleys (6 atoms, 6 bands, 708 irreducible k-points): 61 s on 4 vCPUs (AMD EPYC).", "Together these used 39 vCPU-minutes."]}}